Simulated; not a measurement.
{"formula": "KAlSiO4", "space_group": "P6_3", "property": "band gap", "method": {"name": "HSE06, without phonons or spin–orbit coupling, but for the values that name the coupling", "program": "dft"}, "notes": ["HSE06's band edges were sought on its k-mesh, at points where the ground state's bands lie at or near their edges, and where its own levels pointed to a narrower gap. So a place that symmetry doesn't fix is usually taken from those bands, and is only rough.", "Coordinates of k are in the reciprocal axes of the conventional cell."], "structure": {"cell": {"a": 5.147, "c": 8.777}, "sites": [["K", "2a", 0, 0, 0], ["Al", "2b", "1/3", "2/3", 0.1929], ["Si", "2b", "1/3", "2/3", 0.8108], ["O", "2b", "1/3", "2/3", 0.9951], ["O", "6c", 0.0149, 0.6239, 0.7527]], "relaxed_in": "r²SCAN", "starting_structure": "a calculated one from the Materials Project"}, "values": {"band_gap_eV": 6.35, "gap_type": "indirect", "valence_top_at": "near k = (0, 0, 0.27)", "conduction_bottom_at": "Γ", "least_direct_gap_eV": 6.43, "least_direct_gap_at": "near k = (0, 0, 0.07)", "band_gap_with_spin_orbit_eV": 6.34}, "ground_state": {"method": "r²SCAN", "program": "dft", "energy_above_hull_meV_per_atom": 0, "band_gap_eV": 5.23, "magnetic_order": "none"}, "notes_on_the_results": {"notes": ["At their nearest, the two edges' k-points lie 0.19 Å⁻¹ apart.", "The gap with spin–orbit coupling is HSE06's, less the 0.01 eV that the coupling takes from the gap in r²SCAN on this structure."], "on_the_method": {"known_error": "In our tests on 19 crystals other than halides to which it gave over 6 eV, HSE06 missed the measured gap, mostly an edge of absorption, by 0.65 eV on average, and was usually too narrow."}}, "run_times": {"this_property": ["HSE06 single point with band energies (14 atoms, 48 k-points, bands at 6 k-points): 21 s on 16 vCPUs (AMD EPYC).", "r²SCAN+SOC single point with band energies (14 atoms, 75 k-points, with a search for the band edges over many further k-points): 20 s on 16 vCPUs (AMD EPYC).", "Together these used 11 vCPU-minutes.", "Of these, the runs added for a study of the band edges with spin–orbit coupling (methods run: r²SCAN+SOC) used 5.3 vCPU-minutes.", "A calculation may also rest on runs that weren't added for it."]}}